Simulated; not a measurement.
{"formula": "Cu2CdSiTe2S2", "space_group": "C2", "property": "Seebeck coefficient against doping and temperature", "of": {"carriers": "holes"}, "method": {"name": "Boltzmann equation at a constant relaxation time, on r²SCAN's bands with spin–orbit coupling", "program": "The DFT code and BoltzTraP2 26.3.1", "known_error": "In our tests on 18 doped crystals with gaps under 1 eV in r²SCAN, it missed 76 measured coefficients by 24 μV/K in the median, and nine in ten by under 100."}, "notes": ["BoltzTraP2 interpolated the bands from 313 k-points that symmetry leaves distinct, and misses further points near the edges by about 2 meV.", "Each mass is that of one parabolic band with as many holes and the same conductivity or Seebeck coefficient. Those are of the holes alone, and count the undoped crystal's own among them.", "The values without an axis are for grains of all orientations side by side. In so low a symmetry the axes are the conductivity's principal ones, which are found anew at each doping and temperature.", "While one sign of carrier conducts, the coefficient depends on how the relaxation time changes with energy, and not on its length. The second set of values has scattering in proportion to the density of states, which in doped crystals missed measurements by more, nearly always falling short, and sometimes had the wrong sign.", "Doping only moves the Fermi level in the static crystal's bands, which is crude at 10²¹ per cm³. Phonon drag and polarons are left out, and whether the crystal can be so doped or so heated isn't calculated.", "The remaining notes are on the crystal's structure and ground state.", "r²SCAN puts Cu's and Ag's filled d levels too high, so such a compound's gap is typically 0.6 to 1.1 eV too narrow, and can close."], "caution": "Some of these results are doubtful; see the notes after them.", "structure": {"cell": {"a": 12.281, "b": 5.805, "c": 5.792, "beta": 115.89}, "sites": [["Cu", "4c", 0.25, 0, 0.3014], ["Cd", "2a", 0, 0.4802, 0], ["Si", "2b", 0, 0.0436, 0.5], ["Te", "4c", 0.1387, 0.7884, 0.8628], ["S", "4c", 0.126, 0.2372, 0.4034]], "relaxed_in": "r²SCAN", "starting_structure": "a calculated one from the Open Quantum Materials Database"}, "values": {"net_doping_per_cm3": [1e+18, 1e+19, 1e+20, 1e+21], "seebeck_coefficient_microvolt_per_K": {"300 K": [425, 238, 116, 79], "600 K": [599, 405, 240, 127], "900 K": [634, 507, 320, 163]}, "seebeck_coefficient_with_scattering_by_density_of_states_microvolt_per_K": {"300 K": [339, 153, 24, 6], "600 K": [462, 267, 96, 18], "900 K": [65, 348, 170, 44]}, "seebeck_coefficient_by_axis_microvolt_per_K": {"best conducting": {"300 K": [412, 224, 93, 84], "600 K": [562, 368, 202, 132], "900 K": [614, 470, 286, 166]}, "second": {"300 K": [442, 258, 138, 64], "600 K": [629, 434, 263, 108], "900 K": [655, 525, 335, 147]}, "third": {"300 K": [461, 278, 160, 94], "600 K": [670, 474, 298, 150], "900 K": [638, 560, 368, 185]}}, "conductivity_over_relaxation_time_1e18_per_ohm_m_s": {"300 K": [0.058, 0.55, 4.1, 28], "600 K": [0.038, 0.38, 3.4, 25], "900 K": [0.03, 0.28, 2.7, 22]}, "conductivity_over_relaxation_time_by_axis_1e18_per_ohm_m_s": {"best conducting": {"300 K": [0.11, 1.0, 6.6, 36], "600 K": [0.061, 0.59, 4.8, 32], "900 K": [0.039, 0.37, 3.4, 28]}, "second": {"300 K": [0.048, 0.47, 4.1, 31], "600 K": [0.04, 0.39, 3.8, 27], "900 K": [0.035, 0.33, 3.2, 23]}, "third": {"300 K": [0.014, 0.14, 1.4, 17], "600 K": [0.015, 0.15, 1.6, 16], "900 K": [0.017, 0.15, 1.5, 15]}}, "undoped_seebeck_coefficient_microvolt_per_K": {"600 K": -472, "900 K": -351}, "undoped_seebeck_coefficient_with_scattering_by_density_of_states_microvolt_per_K": {"600 K": -777, "900 K": -518}, "undoped_seebeck_coefficient_by_axis_microvolt_per_K": {"best conducting": {"600 K": -315, "900 K": -336}, "second": {"600 K": -481, "900 K": -296}, "third": {"600 K": -685, "900 K": -440}}, "undoped_conductivity_over_relaxation_time_1e18_per_ohm_m_s": {"600 K": 0.00035, "900 K": 0.016}, "undoped_conductivity_over_relaxation_time_by_axis_1e18_per_ohm_m_s": {"best conducting": {"600 K": 0.0004, "900 K": 0.017}, "second": {"600 K": 0.00037, "900 K": 0.017}, "third": {"600 K": 0.00028, "900 K": 0.013}}, "undoped_carriers_of_each_sign_per_cm3": {"600 K": 1900000000000000.0, "900 K": 1.1e+17}, "fermi_level_below_the_valence_band_top_eV": {"300 K": [-0.06, 0.0, 0.1, 0.25], "600 K": [-0.21, -0.09, 0.05, 0.22], "900 K": [-0.4, -0.22, -0.03, 0.18]}, "conductivity_mass_in_electron_masses": {"300 K": [0.49, 0.52, 0.69, 1.0], "600 K": [0.73, 0.74, 0.83, 1.1], "900 K": [0.99, 1.0, 1.0, 1.3]}, "seebeck_mass_in_electron_masses": {"300 K": [0.59, 0.62, 0.93, 2.7], "600 K": [1.1, 1.2, 1.4, 2.4], "900 K": [1.7, 1.7, 1.9, 2.3]}, "highest_power_factor_over_relaxation_time_1e10_W_per_m_K2_s": {"300 K": 17, "600 K": 41, "900 K": 58}, "doping_at_that_power_factor_per_cm3": {"300 K": 1e+21, "600 K": 1e+21, "900 K": 1e+21}, "seebeck_coefficient_at_that_power_factor_microvolt_per_K": {"300 K": 79, "600 K": 127, "900 K": 163}, "with_a_coefficient_of_at_least_100_microvolt_per_K": {"highest_power_factor_over_relaxation_time_1e10_W_per_m_K2_s": {"300 K": 9.8}, "doping_at_that_power_factor_per_cm3": {"300 K": 3e+20}, "seebeck_coefficient_at_that_power_factor_microvolt_per_K": {"300 K": 100}}, "gap_of_these_bands_eV": 0.94}, "ground_state": {"method": "r²SCAN", "program": "dft", "energy_above_hull_meV_per_atom": 58, "magnetic_order": "none"}, "notes_on_the_results": {"notes": ["The undoped crystal's own electrons and holes change the coefficient by 10 μV/K or more up to 10¹⁸ per cm³ at 900 K, and the second set's often at heavier doping and lower temperature too. Those values hang on the gap, and on giving electrons and holes the same relaxation time. r²SCAN usually makes a gap too narrow. HSE06 gives these bands a gap of 1.55 eV.", "The bands have a gap of 0.94 eV, against a gap of 0.98 eV without spin–orbit coupling.", "Within 0.3 eV of their top, the valence bands have maxima at Γ (one valley), at Γ (one valley, 0.15 eV lower) and at the zone-boundary point k = (0.5, 0.5, −0.5) (2 valleys, 0.21 eV lower). Here k is in the reciprocal axes of the conventional cell. Valleys with a barrier of under 15 meV between them count as one.", "The undoped values hang on the gap, and the coefficient above all on the assumption that electrons and holes have the same relaxation time. At 600 K they hold only for a perfect crystal, since a real one's defects can outnumber so few carriers. At 300 K the gap is too wide for the sums to give them.", "The highest power factor is sought among the dopings of 10¹⁷ to 10²¹ per cm³ that give the coefficient the carriers' own sign, and leave the Fermi level within 0.5 eV of the gap. At 300, 600 and 900 K it is still rising at one of those limits. At 300 K its coefficient is under 100 μV/K in size, so the carriers' own conduction of heat would leave a poor thermoelectric."]}, "run_times": {"this_property": ["r²SCAN+SOC single point with band energies, 4 runs (8 atoms, 120 k-points): from 14 s (bands at 5 k-points) to 47 s (bands at 137 k-points) on 16 vCPUs (AMD EPYC), summing to 2.1 min.", "BoltzTraP2, band interpolation and Boltzmann transport (8 atoms, 12 bands, 313 irreducible k-points): 20 s on 4 vCPUs (Intel Xeon).", "BoltzTraP2, band interpolation and search for valleys (8 atoms, 12 bands, 313 irreducible k-points): 18 s on 4 vCPUs (Intel Xeon).", "Together these used 37 vCPU-minutes."]}}